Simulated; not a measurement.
{"formula": "Au2AlSn", "space_group": "R-3m", "property": "plasma frequency and Fermi velocity", "method": {"name": "r²SCAN", "program": "The DFT code and BoltzTraP2 26.3.1", "known_error": "In our tests on 28 metals, its plasma frequencies missed the measured ones by 13% in the median and were mostly too high, most of all in the magnets Fe and FeSn, at 1.7 and 2.6 times the measured."}, "notes": ["BoltzTraP2 interpolated the bands from 2317 irreducible k-points. The sums over the Fermi surface are at 300 K, without spin–orbit coupling. The plasma frequency is Drude's, unscreened. All electrons are taken to have one mean free path λ, which isn't calculated. Correlations that make electrons heavier are left out."], "values": {"plasma_frequency_eV": 7.48, "rms_fermi_velocity_1e5_m_per_s": 11.3, "resistivity_times_mean_free_path_1e-16_ohm_m2": 10.2, "lowest_plasma_frequency_eV": 7.45, "highest_plasma_frequency_eV": 7.53, "resistivity_times_mean_free_path_along_best_axis_1e-16_ohm_m2": 9.96, "resistivity_times_mean_free_path_along_worst_axis_1e-16_ohm_m2": 10.4}, "structure": {"cell": {"a": 3.334, "c": 24.423}, "sites": [["Au", "6c", 0, 0, 0.2601], ["Al", "3a", 0, 0, 0], ["Sn", "3b", 0, 0, 0.5]], "relaxed_in": "r²SCAN", "starting_structure": "a calculated one from the Alexandria database"}, "ground_state": {"method": "r²SCAN", "program": "dft", "energy_above_hull_meV_per_atom": 106, "magnetic_order": "none"}, "notes_on_the_results": {"notes": ["The plasma frequency is 7.45 eV in the ab plane and 7.53 along c, with a root mean square of 7.48. On their own k-mesh, these sums have 0.33 states per eV and atom at the Fermi level.", "The resistivity times λ is 10.4 × 10⁻¹⁶ Ω m² in the ab plane and 9.96 along c, with a harmonic mean of 10.2."]}, "run_times": {"this_property": ["r²SCAN single point with band energies, 5 runs (4 atoms, 722 k-points): from 13 s (bands at 104 k-points) to 29 s (bands at 320 k-points) on 4 vCPUs (Intel Xeon), summing to 1.7 min.", "r²SCAN single point with band energies, 2 runs (4 atoms, 722 k-points): 4 s (bands at 713 k-points) and 27 s (bands at 2,317 k-points) on 16 vCPUs.", "BoltzTraP2, band interpolation and Boltzmann transport, 4 runs (4 atoms, 4 bands): from 7 s (104 irreducible k-points) to 40 s (2,317 irreducible k-points) on 4 vCPUs (AMD EPYC), summing to 69 s.", "Together these used 20 vCPU-minutes."]}}